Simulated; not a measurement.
{"formula": "C13H12F3NO2", "space_group": "P2_1", "property": "orbital make-up of the electronic states", "method": {"name": "r²SCAN+rVV10, with Löwdin's projections of the states", "program": "our DFT code", "known_error": "In our tests on 61 crystals, our DFT code and VASP agreed within 0.05 eV on a centre and 1 point on a share nine times in ten, but another choice of orbitals often changes a share by 10 to 60% of itself, and typically moves a centre by 0.1 eV, or by 0.3 for an early metal's d and 0.7 for a metal's p."}, "notes": ["Our DFT code projects the states on free atoms' orbitals, made orthogonal by Löwdin's method, and our own script averages over energy, so counts and shares are approximate.", "A shell's centre is the mean energy of the middle 80% of its filled states, over all its element's atoms, and its marks are the means around their 10% and 90% points. Its count includes its share of the bonds, so a formally empty shell has one too.", "What a shell has below the lowest energy that is counted, as in the 2s bands of N, O and F, is left out, so its count can be short.", "Energies are from the valence-band top, and states are counted down to −12 eV. A shell may have gaps between its marks, so its centre is a mean and needn't be a level. Weight in a distant band can pull a mark far out, and the centre too.", "The shares of the highest filled and the lowest empty state are means over any states that are degenerate with them. Those within 0.3 eV can differ, since a flatter band nearby can outweigh that state.", "The rest of the states lies in shells that aren't named, such as most elements' outer s, or in no orbital, as between the atoms.", "The remaining notes are on the crystal's structure and ground state.", "In a crystal of molecules, the gap in r²SCAN+rVV10 was typically 35 to 45% narrower than by G₀W₀ in our tests."], "structure": {"cell": {"a": 7.989, "b": 5.316, "c": 13.57, "beta": 90.45}, "sites": [["C", "2a", 0.0302, 0, 0.1447], ["C", "2a", 0.149, 0.9932, 0.3184], ["C", "2a", 0.1844, 0.0714, 0.5352], ["C", "2a", 0.1829, 0.0323, 0.2083], ["C", "2a", 0.2137, 0.0911, 0.636], ["C", "2a", 0.227, 0.2235, 0.3639], ["C", "2a", 0.2482, 0.2523, 0.4706], ["C", "2a", 0.2531, 0.303, 0.2021], ["C", "2a", 0.3059, 0.2921, 0.6733], ["C", "2a", 0.3402, 0.455, 0.5089], ["C", "2a", 0.3677, 0.4748, 0.6095], ["C", "2a", 0.3804, 0.0627, 0.9274], ["C", "2a", 0.4241, 0.3111, 0.1535], ["H", "2a", 0.0152, 0.9854, 0.3352], ["H", "2a", 0.1132, 0.9134, 0.5066], ["H", "2a", 0.1648, 0.949, 0.6854], ["H", "2a", 0.1696, 0.4322, 0.1627], ["H", "2a", 0.2044, 0.8181, 0.3453], ["H", "2a", 0.2767, 0.8985, 0.1825], ["H", "2a", 0.2867, 0.0027, 0.874], ["H", "2a", 0.3303, 0.3104, 0.7515], ["H", "2a", 0.3673, 0.2616, 0.944], ["H", "2a", 0.3706, 0.947, 0.9933], ["H", "2a", 0.3919, 0.5926, 0.4586], ["H", "2a", 0.4379, 0.6325, 0.639], ["O", "2a", 0.4541, 0.5354, 0.1136], ["O", "2a", 0.4775, 0.6384, 0.8459], ["N", "2a", 0.2777, 0.3917, 0.3031], ["F", "2a", 0.0314, 0.2635, 0.8499], ["F", "2a", 0.0621, 0.0455, 0.0488], ["F", "2a", 0.0953, 0.6562, 0.8295]], "relaxed_in": "r²SCAN+rVV10", "starting_structure": "a measured one from the Crystallography Open Database"}, "values": {"filled_shells": {"C 2p": {"electrons_per_atom": 2.6, "centre_eV": -4.67, "lower_mark_eV": -9.0, "upper_mark_eV": -1.0}, "H 1s": {"electrons_per_atom": 0.7, "centre_eV": -5.02, "lower_mark_eV": -9.1, "upper_mark_eV": -2.2}, "O 2p": {"electrons_per_atom": 4.4, "centre_eV": -3.71, "lower_mark_eV": -7.4, "upper_mark_eV": -1.0}, "N 2p": {"electrons_per_atom": 3.6, "centre_eV": -2.65, "lower_mark_eV": -7.8, "upper_mark_eV": -0.3}, "F 2p": {"electrons_per_atom": 5.2, "centre_eV": -5.75, "lower_mark_eV": -9.4, "upper_mark_eV": -3.8}}, "shares_within_0.3_eV_of_the_valence_band_top_percent": {"C 2p": 70, "N 2p": 18, "O 2p": 7, "H 1s": 3, "the rest": 2}, "shares_within_0.3_eV_of_the_conduction_band_bottom_percent": {"C 2p": 69, "N 2p": 21, "H 1s": 3, "O 2p": 3, "the rest": 4}, "shares_of_the_highest_filled_state_percent": {"C 2p": 64, "N 2p": 22, "O 2p": 9, "H 1s": 2, "the rest": 3}, "shares_of_the_lowest_empty_state_percent": {"C 2p": 69, "N 2p": 21, "H 1s": 4, "O 2p": 2, "the rest": 4}}, "ground_state": {"method": "r²SCAN+rVV10", "program": "our DFT code", "energy_above_hull_meV_per_atom": 261, "magnetic_order": "none"}, "notes_on_the_results": {"notes": ["The remaining notes are on the crystal's structure and ground state.", "Its volume ends 6% smaller than in the measured structure from which it began. The calculation leaves out thermal and zero-point expansion."]}, "run_times": {"this_property": ["Our DFT code, r²SCAN+rVV10 single point with density of states (62 atoms, 60 k-points, 308-point k-mesh for the density of states): 2.3 min on 16 vCPUs (AMD EPYC)."]}}